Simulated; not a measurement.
{"formula": "K7SrBi2B15O30", "space_group": "R32", "property": "band gap", "method": {"name": "HSE06, without phonons or spin–orbit coupling, but for the values that name the coupling", "program": "dft", "known_error": "In our tests on 56 compounds of Tl, Pb or Bi, HSE06 without spin–orbit coupling missed the measured gap by 0.5 eV on average, and was usually too wide."}, "notes": ["The change that spin–orbit coupling makes to the gap is from HSE06 made self-consistent with it.", "HSE06's band edges weren't searched for again with the coupling, so its gap with that may really be narrower.", "In our tests on 16 gaps under 4 eV, HSE06 with the coupling was 0.2 eV narrower than measured on average, and it can be 1 eV narrower in an ionic crystal.", "Coordinates of k are in the reciprocal axes of the conventional cell."], "caution": "The crystal's structure or ground state is in some doubt; see the notes after the results.", "structure": {"cell": {"a": 13.381, "c": 15.277}, "sites": [["K", "3a", 0, 0, 0], ["K", "9d", 0.5103, 0, 0], ["K", "9e", 0.5272, 0, 0.5], ["Sr", "3b", 0, 0, 0.5], ["Bi", "6c", 0, 0, 0.2659], ["B", "9d", 0.2496, 0, 0], ["B", "18f", 0.0831, 0.5229, 0.2828], ["B", "18f", 0.0966, 0.5332, 0.8008], ["O", "18f", 0.0104, 0.1897, 0.0776], ["O", "18f", 0.0199, 0.5202, 0.2092], ["O", "18f", 0.0316, 0.4359, 0.344], ["O", "18f", 0.0553, 0.9129, 0.6243], ["O", "18f", 0.0575, 0.8797, 0.1973]], "relaxed_in": "r²SCAN", "starting_structure": "a measured one from the Crystallography Open Database"}, "values": {"band_gap_eV": 4.79, "gap_type": "indirect", "valence_top_at": "zone-boundary point k = (0, 1, 0.5)", "conduction_bottom_at": "Γ", "least_direct_gap_eV": 5.28, "least_direct_gap_at": "Γ", "band_gap_with_spin_orbit_eV": 4.47, "gap_type_with_spin_orbit": "direct, or nearly so", "least_direct_gap_with_spin_orbit_eV": 4.47}, "ground_state": {"method": "r²SCAN", "program": "dft", "energy_above_hull_meV_per_atom": 11, "band_gap_eV": 3.9, "band_gap_with_spin_orbit_eV": 3.66, "magnetic_order": "none"}, "notes_on_the_results": {"notes": ["The remaining notes are on the crystal's structure and ground state.", "The ground state's band edges weren't searched for again with spin–orbit coupling, so its gap with that may be too wide."]}, "run_times": {"this_property": ["HSE06 single point (55 atoms, 2×2×2 k-mesh): 25 s on 16 vCPUs (AMD EPYC).", "HSE06+SOC single point (55 atoms, 2×2×2 k-mesh): 2.1 min on 32 vCPUs (AMD EPYC).", "Together these used 75 vCPU-minutes."]}}